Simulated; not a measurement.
{"material": "CuAu(101) on Cu₂O(111) (cuprite structure)", "family": "metal films on oxides and halides", "design": {"metal": "CuAu(101)", "substrate": "Cu2O(111)"}, "interface": "CuAu(101) on Cu₂O(111) (cuprite structure)", "metal_structure": "L1₀", "model": "A clean film on a clean face, at 0 K. It is strained to a common cell with at least six of its atoms to a layer, and never to a smaller one or a multiple of that, even where the two lattices match, so it usually meets the face at many different sites. The work of adhesion is the work to part them, or twice the metal's surface energy if that is less. The contact angle follows from it by the Young–Dupré equation.", "method": "r²SCAN+rVV10 with PAW at 450 eV, in the DFT code. The learned potential PET-MAD searched for the face's reconstruction and the film's placing, and DFT relaxed the lowest that it found, with the ceramic's lower half held and the film's outer layers rigid. There is no dipole correction. Each material's crystal and surface energy, and an insulator's band edges, were calculated once beforehand, and aren't among this design's timed runs.", "check_against_measurements": {"summary": "The work of adhesion was compared with published wetting, mostly read at second hand (Harding 1970, Ogino 1973, Li 1992, Gladkikh 2015, and others). Nearly all is of liquid drops, whose works were divided by 0.78, the median ratio of the liquids' measured tensions to the calculated surface energies. On 46 pairs, changes were 0.73 J/m² off, against 0.84 for predicting none, but changes of substrate alone were no better than predicting none, and Fe, Co and Ni on silica came out about 1 J/m² too low. So the least change is supported only for a change of metal. A single contact angle, fitted to all pairs, does better, at 0.60. Pairs that reacted in the laboratory were left out, though some are allowed here, such as Ti on MgO. The angle was not scored, and the height and the barrier are unchecked. Three pairs that were found later, on Y₂O₃ and BaTiO₃, were missed by 0.4 to 0.6 J/m², and leave those figures nearly as they are. Only 16 of the listed crystals were compared, so the rest are unchecked, as are films of Sb, Bi and compounds.", "properties": {"work of adhesion": {"bar": "missed, with an error in a change of 0.73 J/m² where at most 0.45 was allowed, and 73% of signs right where 80% were needed", "least_change_taken_as_resolved": "0.8 J/m²"}}, "failed": {"a work of adhesion's change between two substrates": "an error in a change of 0.68 J/m², against a bar of 0.45 and 0.60 for predicting no change"}}, "known_limit": "The work to part is the strained film's, while the metal's surface energy is the unstrained one. The contact angle, the cap on the work of adhesion and any interface energy therefore mix the two, and may be biased where the strain changes the film's area by over 5%, as it does in this cell. The size of that bias wasn't calculated.", "warnings": ["To fit the cell, the film is strained by over 7% in one direction, far more than a thick film would hold. The work to part is that strained film's, while the metal's surface energy, which sets the contact angle and caps the work of adhesion, is the unstrained one.", "The film is perfectly ordered, and none of its elements is let gather at a face. Its contact angle is only formal."], "work_of_adhesion_J_per_m2": 1.8, "work_to_part_J_per_m2": 1.8, "work_to_part_before_sides_relax_J_per_m2": 2.36, "work_to_part_by_PET_MAD_J_per_m2": 1.24, "given_back_as_sides_relax_J_per_m2": {"film": 0.08, "ceramic": 0.48}, "contact_angle_degrees": 74, "metal_surface_energy_J_per_m2": 1.41, "ceramic_surface_energy_mean_of_both_faces_J_per_m2": 1.05, "first_layer_above_highest_ceramic_atom_angstrom": 1.91, "first_layer_to_nearest_ceramic_atom": {"Au–O": {"least_angstrom": 3.04, "mean_angstrom": 3.23, "film_atoms": 8, "film_atoms_near_the_least": 7, "near_means_within_angstrom": 0.35}, "Au–Cu": {"least_angstrom": 2.49, "mean_angstrom": 2.65, "film_atoms": 8, "film_atoms_near_the_least": 8, "near_means_within_angstrom": 0.35}, "Cu–O": {"least_angstrom": 1.99, "mean_angstrom": 2.98, "film_atoms": 8, "film_atoms_near_the_least": 2, "near_means_within_angstrom": 0.35}, "Cu–Cu": {"least_angstrom": 2.4, "mean_angstrom": 2.6, "film_atoms": 8, "film_atoms_near_the_least": 6, "near_means_within_angstrom": 0.35}}, "in_the_top_angstrom_of_a_cell_of_the_bare_face": "1 O and 4 Cu", "area_angstrom2": 92.9, "film_principal_strains": [-0.0112, -0.0899], "angle_as_laid_between_film_shortest_in_plane_bond_and_face_shortest_repeat_degrees": 30.0, "k_mesh": [3, 3, 1], "electron_barrier_with_HSE06_edges_eV": 1.11, "ceramic_HSE06_gap_on_its_mesh_eV": 2.07, "barrier_range_over_the_middle_atoms_eV": 0.51, "barrier_definition": "The bulk's HSE06 conduction edge, lined up on the electrostatic potential at the slab's middle atoms, less the slab's r²SCAN+rVV10 Fermi level. The range is the span of those atoms' line-ups. That span is between single sites of a thin, relaxed slab, and isn't the mean's error. In 173 test designs the innermost atoms alone moved the mean by at most about 0.25 eV.", "bulk_HSE06_and_r2SCAN_edges_seconds_on_16_CPUs": 8, "crystals": ["CuAu is indexed in P4/mmm, with a = 2.845 Å, c = 3.533 Å, as DFT relaxed it. It started from the Crystallography Open Database's entry 9004223, which PET-MAD relaxed first."], "structure_relaxed_by_PET_MAD": {"cell_angstrom": [[8.971, 5.179, 0.0], [-8.971, 5.179, 0.0], [0.0, 0.0, 28.285]], "elements": ["O", "O", "O", "Cu", "Cu", "Cu", "Cu", "Cu", "Cu", "Cu", "Cu", "Cu", "Cu", "Cu", "Cu", "O", "O", "O", "O", "O", "O", "Cu", "Cu", "Cu", "Cu", "Cu", "Cu", "Cu", "Cu", "Cu", "Cu", "Cu", "Cu", "O", "O", "O", "O", "O", "O", "Cu", "Cu", "Cu", "Cu", "Cu", "Cu", "Cu", "Cu", "Cu", "Cu", "Cu", "Cu", "O", "O", "O", "O", "O", "O", "Cu", "Cu", "Cu", "Cu", "Cu", "Cu", "Cu", "Cu", "Cu", "Cu", "Cu", "Cu", "O", "O", "O", "Cu", "Cu", "Cu", "Cu", "Cu", "Cu", "Cu", "Cu", "Au", "Au", "Au", "Au", "Au", "Au", "Au", "Au", "Cu", "Cu", "Cu", "Cu", "Cu", "Cu", "Cu", "Cu", "Au", "Au", "Au", "Au", "Au", "Au", "Au", "Au", "Cu", "Cu", "Cu", "Cu", "Cu", "Cu", "Cu", "Cu", "Au", "Au", "Au", "Au", "Au", "Au", "Au", "Au", "Cu", "Cu", "Cu", "Cu", "Cu", "Cu", "Cu", "Cu", "Au", "Au", "Au", "Au", "Au", "Au", "Au", "Au"], "positions_angstrom": [[-2.546, 5.028, 5.5], [-8.527, 5.028, 5.5], [3.434, 5.028, 5.5], [-4.913, 3.242, 6.388], [-1.922, 8.421, 6.388], [1.068, 3.242, 6.388], [-1.171, 5.974, 6.198], [-7.151, 5.974, 6.198], [4.81, 5.974, 6.198], [0.428, 8.524, 6.139], [3.418, 3.344, 6.139], [-2.562, 3.344, 6.139], [1.93, 5.77, 6.181], [-4.051, 5.77, 6.181], [7.91, 5.77, 6.181], [0.435, 6.758, 6.677], [-5.546, 6.758, 6.677], [-2.556, 1.579, 6.677], [2.968, 8.63, 7.92], [5.958, 3.451, 7.92], [-0.022, 3.451, 7.92], [0.164, 6.842, 8.526], [-5.816, 6.842, 8.526], [-2.826, 1.663, 8.526], [-4.536, 4.311, 8.654], [7.426, 4.311, 8.654], [1.445, 4.311, 8.654], [3.017, 6.925, 8.591], [-2.964, 6.925, 8.591], [0.027, 1.746, 8.591], [-7.46, 4.321, 8.583], [4.501, 4.321, 8.583], [-1.48, 4.321, 8.583], [-2.99, 5.179, 9.154], [0.0, 0.0, 9.154], [2.99, 5.179, 9.154], [-0.064, 6.892, 10.36], [2.941, 1.749, 10.312], [-3.024, 1.827, 10.361], [-3.225, 5.292, 10.966], [8.921, 5.06, 10.982], [3.088, 5.353, 10.979], [1.433, 7.77, 11.042], [-4.516, 7.861, 10.886], [-1.498, 2.647, 11.026], [-0.022, 5.149, 11.001], [-6.057, 5.148, 10.884], [5.967, 5.257, 10.996], [-1.581, 7.793, 10.974], [1.41, 2.618, 10.924], [4.419, 7.866, 11.024], [-6.077, 3.496, 11.735], [-3.05, 8.707, 11.65], [-0.025, 3.471, 11.754], [-3.555, 5.473, 12.755], [8.901, 4.926, 12.796], [3.191, 5.489, 12.8], [2.869, 8.938, 13.688], [5.658, 3.321, 13.576], [0.473, 3.26, 13.652], [-1.94, 6.117, 13.347], [1.26, 0.671, 13.869], [4.694, 6.376, 13.359], [-0.163, 8.336, 13.299], [3.015, 3.704, 13.392], [-3.26, 3.762, 13.365], [1.485, 5.992, 13.31], [-5.133, 6.388, 13.09], [7.566, 6.08, 13.322], [-0.212, 6.544, 13.731], [2.218, 2.075, 12.924], [6.246, 7.254, 13.803], [2.011, 9.939, 15.88], [8.674, 6.101, 15.798], [6.427, 12.568, 15.698], [6.428, 7.359, 15.788], [13.186, 8.636, 15.628], [4.214, 8.669, 15.763], [10.903, 9.942, 15.58], [8.709, 11.293, 15.709], [10.914, 7.384, 15.924], [8.664, 8.689, 16.02], [15.413, 9.93, 15.648], [6.444, 9.985, 15.853], [13.144, 11.186, 15.986], [4.188, 11.254, 15.74], [10.972, 12.57, 15.719], [8.711, 13.89, 15.97], [3.014, 11.782, 18.223], [9.749, 7.914, 18.319], [7.467, 14.397, 18.24], [7.468, 9.226, 18.295], [14.24, 10.486, 18.261], [5.23, 10.502, 18.198], [11.961, 11.793, 18.26], [9.745, 13.076, 18.241], [0.755, 10.488, 18.214], [7.486, 6.615, 18.136], [5.238, 13.073, 18.161], [5.242, 7.898, 18.146], [11.976, 9.199, 18.068], [3.001, 9.183, 18.234], [9.731, 10.501, 18.112], [7.488, 11.798, 18.108], [1.652, 9.461, 20.569], [8.38, 5.576, 20.569], [6.138, 12.05, 20.569], [6.138, 6.871, 20.569], [12.866, 8.166, 20.569], [3.895, 8.166, 20.569], [10.623, 9.461, 20.569], [8.38, 10.755, 20.569], [10.623, 6.871, 20.569], [8.38, 8.166, 20.569], [15.108, 9.461, 20.569], [6.138, 9.461, 20.569], [12.866, 10.755, 20.569], [3.895, 10.755, 20.569], [10.623, 12.05, 20.569], [8.38, 13.345, 20.569], [2.535, 10.989, 22.785], [9.263, 7.104, 22.785], [7.02, 13.578, 22.785], [7.02, 8.399, 22.785], [13.748, 9.694, 22.785], [4.777, 9.694, 22.785], [11.505, 10.989, 22.785], [9.263, 12.284, 22.785], [0.292, 9.694, 22.785], [7.02, 5.81, 22.785], [4.777, 12.284, 22.785], [4.777, 7.104, 22.785], [11.505, 8.399, 22.785], [2.535, 8.399, 22.785], [9.263, 9.694, 22.785], [7.02, 10.989, 22.785]]}, "structure_relaxed_by_DFT": {"cell_angstrom": [[8.971, 5.179, 0.0], [-8.971, 5.179, 0.0], [0.0, 0.0, 28.285]], "elements": ["O", "O", "O", "Cu", "Cu", "Cu", "Cu", "Cu", "Cu", "Cu", "Cu", "Cu", "Cu", "Cu", "Cu", "O", "O", "O", "O", "O", "O", "Cu", "Cu", "Cu", "Cu", "Cu", "Cu", "Cu", "Cu", "Cu", "Cu", "Cu", "Cu", "O", "O", "O", "O", "O", "O", "Cu", "Cu", "Cu", "Cu", "Cu", "Cu", "Cu", "Cu", "Cu", "Cu", "Cu", "Cu", "O", "O", "O", "O", "O", "O", "Cu", "Cu", "Cu", "Cu", "Cu", "Cu", "Cu", "Cu", "Cu", "Cu", "Cu", "Cu", "O", "O", "O", "Cu", "Cu", "Cu", "Cu", "Cu", "Cu", "Cu", "Cu", "Au", "Au", "Au", "Au", "Au", "Au", "Au", "Au", "Cu", "Cu", "Cu", "Cu", "Cu", "Cu", "Cu", "Cu", "Au", "Au", "Au", "Au", "Au", "Au", "Au", "Au", "Cu", "Cu", "Cu", "Cu", "Cu", "Cu", "Cu", "Cu", "Au", "Au", "Au", "Au", "Au", "Au", "Au", "Au", "Cu", "Cu", "Cu", "Cu", "Cu", "Cu", "Cu", "Cu", "Au", "Au", "Au", "Au", "Au", "Au", "Au", "Au"], "positions_angstrom": [[-2.546, 5.028, 5.5], [-8.527, 5.028, 5.5], [3.434, 5.028, 5.5], [-4.913, 3.242, 6.388], [-1.922, 8.421, 6.388], [1.068, 3.242, 6.388], [-1.171, 5.974, 6.198], [-7.151, 5.974, 6.198], [4.81, 5.974, 6.198], [0.428, 8.524, 6.139], [3.418, 3.344, 6.139], [-2.562, 3.344, 6.139], [1.93, 5.77, 6.181], [-4.051, 5.77, 6.181], [7.91, 5.77, 6.181], [0.435, 6.758, 6.677], [-5.546, 6.758, 6.677], [-2.556, 1.579, 6.677], [2.968, 8.63, 7.92], [5.958, 3.451, 7.92], [-0.022, 3.451, 7.92], [0.164, 6.842, 8.526], [-5.816, 6.842, 8.526], [-2.826, 1.663, 8.526], [-4.536, 4.311, 8.654], [7.426, 4.311, 8.654], [1.445, 4.311, 8.654], [3.017, 6.925, 8.591], [-2.964, 6.925, 8.591], [0.027, 1.746, 8.591], [-7.46, 4.321, 8.583], [4.501, 4.321, 8.583], [-1.48, 4.321, 8.583], [-2.99, 5.179, 9.154], [0.0, 0.0, 9.154], [2.99, 5.179, 9.154], [-0.072, 6.884, 10.355], [2.897, 1.764, 10.308], [-3.036, 1.839, 10.355], [-3.263, 5.3, 10.96], [8.96, 5.067, 10.979], [3.101, 5.384, 10.971], [1.432, 7.761, 11.019], [-4.557, 7.876, 10.891], [-1.527, 2.672, 11.035], [-0.056, 5.148, 11.012], [-6.105, 5.165, 10.892], [5.972, 5.264, 10.969], [-1.597, 7.773, 10.946], [1.352, 2.62, 10.928], [4.414, 7.889, 11.002], [-6.087, 3.497, 11.716], [-3.056, 8.708, 11.604], [-0.068, 3.485, 11.794], [-3.627, 5.466, 12.745], [8.948, 4.88, 12.785], [3.226, 5.573, 12.785], [2.763, 8.856, 13.653], [5.591, 3.225, 13.498], [0.533, 3.307, 13.688], [-1.978, 6.073, 13.3], [1.311, 0.678, 13.82], [4.756, 6.409, 13.349], [-0.164, 8.294, 13.293], [3.036, 3.77, 13.272], [-3.252, 3.759, 13.327], [1.488, 6.004, 13.27], [-5.185, 6.432, 13.094], [7.624, 6.052, 13.284], [-0.244, 6.487, 13.649], [2.174, 2.155, 12.888], [6.333, 7.269, 13.723], [1.967, 9.874, 15.812], [8.652, 6.045, 15.718], [6.385, 12.525, 15.614], [6.418, 7.311, 15.714], [13.161, 8.592, 15.548], [4.182, 8.608, 15.647], [10.891, 9.888, 15.503], [8.676, 11.224, 15.614], [10.888, 7.342, 15.92], [8.64, 8.645, 16.014], [15.392, 9.896, 15.438], [6.408, 9.944, 15.804], [13.142, 11.159, 15.943], [4.145, 11.203, 15.728], [10.928, 12.509, 15.689], [8.658, 13.828, 15.957], [3.052, 11.855, 18.202], [9.795, 7.997, 18.3], [7.489, 14.479, 18.195], [7.51, 9.31, 18.268], [14.289, 10.552, 18.212], [5.282, 10.568, 18.157], [12.001, 11.863, 18.214], [9.794, 13.146, 18.214], [0.788, 10.55, 18.12], [7.525, 6.69, 18.068], [5.27, 13.134, 18.098], [5.274, 7.96, 18.037], [12.017, 9.266, 17.97], [3.043, 9.254, 18.164], [9.77, 10.571, 18.011], [7.526, 11.875, 18.007], [1.647, 9.446, 20.487], [8.375, 5.562, 20.487], [6.132, 12.036, 20.487], [6.132, 6.857, 20.487], [12.86, 8.152, 20.487], [3.89, 8.152, 20.487], [10.618, 9.446, 20.487], [8.375, 10.741, 20.487], [10.618, 6.857, 20.487], [8.375, 8.152, 20.487], [15.103, 9.446, 20.487], [6.132, 9.446, 20.487], [12.86, 10.741, 20.487], [3.889, 10.741, 20.487], [10.618, 12.036, 20.487], [8.375, 13.331, 20.487], [2.529, 10.975, 22.703], [9.257, 7.09, 22.703], [7.014, 13.564, 22.703], [7.014, 8.385, 22.703], [13.743, 9.68, 22.703], [4.772, 9.68, 22.703], [11.5, 10.975, 22.703], [9.257, 12.27, 22.703], [0.286, 9.68, 22.703], [7.014, 5.796, 22.703], [4.772, 12.27, 22.703], [4.772, 7.09, 22.703], [11.5, 8.385, 22.703], [2.529, 8.385, 22.703], [9.257, 9.68, 22.703], [7.014, 10.975, 22.703]]}, "run_times": ["search of a film's placings with PET-MAD (136 atoms): 195 s on 16 vCPUs (Intel Xeon).", "r²SCAN+rVV10 relaxation of a slab, 5 runs (64 to 136 atoms): 70 to 1,207 s each on 16 vCPUs (AMD EPYC, Intel Xeon).", "r²SCAN+rVV10 levels of a slab (136 atoms): 193 s on 16 vCPUs (AMD EPYC)."]}